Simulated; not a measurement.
{"title": "Co-reactant's ligand exchange, on hydroxylated anatase TiO₂(001), with 4.7 terminal OH per nm²: first Ti(NMe₂)₄ binds at O–H and loses NMe₂ as HNMe₂; and in this step H₂O replaces the grafted group's NMe₂ with OH, releasing HNMe₂", "sort": "co-reactant's ligand exchange", "process": "Steps of this sort occur in a co-reactant's half-cycle of atomic layer deposition. These molecules and this surface are one of many combinations that were calculated for comparison, and need not be a working process.", "equation": "O–Ti(NMe₂)₃* + H₂O → O–Ti(NMe₂)₂(OH)* + HNMe₂", "notation": "A star marks what is bound to the surface. The atoms before a grafted atom count the surface's hydrogens that its ligands have taken, and it may be bonded to more. NMe₂ is dimethylamido.", "surface": "hydroxylated anatase TiO₂(001), with 4.7 terminal OH per nm², carrying the product of O–H* + Ti(NMe₂)₄ → O–Ti(NMe₂)₃* + HNMe₂. Its Ti atom is bonded to one O of the face's own", "molecules": ["Ti(NMe₂)₄, tetrakis(dimethylamido)titanium (TDMAT)", "H₂O, water", "HNMe₂, dimethylamine"], "series": [{"series": "on several surfaces: first Ti(NMe₂)₄ binds at X–H and loses NMe₂ as HNMe₂; and in this step H₂O replaces the grafted group's NMe₂ with OH, releasing HNMe₂", "what_changes": "the surface", "here": "hydroxylated anatase TiO₂(001), with 4.7 terminal OH per nm²"}, {"series": "on hydroxylated anatase TiO₂(001), with 4.7 terminal OH per nm²: first TiL₄ binds at O–H and loses L as HL; and in this step H₂O replaces the grafted group's L with OH, releasing HL", "what_changes": "the ligand L", "here": "NMe₂"}, {"series": "on hydroxylated anatase TiO₂(001), with 4.7 terminal OH per nm²: first a precursor of Ti binds at O–H and loses NMe₂ as HNMe₂; and in this step H₂O replaces the grafted group's NMe₂ with OH, releasing HNMe₂", "what_changes": "the rest of the precursor", "here": "Ti(NMe₂)₄"}, {"series": "on hydroxylated anatase TiO₂(001), with 4.7 terminal OH per nm²: H₂O replaces one NMe₂ of grafted Ti(NMe₂)₄", "what_changes": "the number of ligands lost to the surface before", "here": 1}], "method": {"slab": "The slab was cut from the bulk crystal, with 4 trilayers, of which the lowest 2 are held. Split water has opened every third row of its Ti–O–Ti bridges, at places that were sought with the learned potential PET-MAD and ranked in r²SCAN+rVV10. Its back has the same ending, which is held too. The cell has r²SCAN+rVV10's own lattice constants. The spacing of the opened rows is this cell's, and the slab leaves out the real clean face's reconstruction. One OH in six gives no hydrogen bond. For this record DFT relaxed all but the 63 held atoms of the slab's 153 (Ti₃₇C₆H₂₉N₃O₇₈), in a periodic cell of 11.33 by 11.33 Å at 90° (1.28 nm²) that is 30 Å high.", "dft": "Plane-wave PAW DFT in our DFT code, with a cutoff of 540 eV (around which the plane waves fade out), a 2×2 mesh of k-points shifted from Γ by 0.5 and 0.5 of a step, Gaussian smearing of 0.01 eV and a dipole correction. Each gas is one molecule in a box, at the same cutoff. Structures were converged on r²SCAN+rVV10's own forces, to 0.03 eV/Å unless a doubt says otherwise, by our optimiser, in which a learned potential only chooses the next point. Each energy is then a single point with a search for lower electronic states, magnetic ones included. The values in HSE06-D3(BJ), rev-vdW-DF2 and RPBE are such single points on r²SCAN+rVV10's structures, and not those methods' own minima or saddles. RPBE has no dispersion term, so can put a state that dispersion binds, as it does a large adsorbed molecule, far too high.", "search": "Paths were searched with the potential PET-MAD (PET-MAD-S 1.6, learned from r²SCAN without spin), with D3(BJ) added. From 8 choices of reacting atoms it relaxed 219 poses with the bonds half made, tried to climb from 32 of them to saddles, and drove the bonds from 20 other starts, and found 39 paths, repeats included. The choices were of these sorts: at the grafted Ti, with the molecule's hydrogen going straight to the NMe₂; at the grafted Ti, with the molecule's proton passed on by an OH bonded to one Ti. A second learned potential made 179 further searches for saddles and relaxed 200 poses of the adsorbed gas. 7 of the lowest paths were then tried in DFT. The record gives one that runs downhill from the gas if there is one, and otherwise the lowest, preferring those without side reactions. Each saddle has a negative curvature in DFT, and was followed down on both sides. A lower path, or another reaction altogether, may exist. Any barrier between the gas and the path's start wasn't searched for in DFT.", "zero_point_terms": "They are harmonic, from the vibrations of 16 atoms at and around the reacting bonds, with all the others held. Each is for r²SCAN+rVV10's own states, and needn't suit a method whose value is between others.", "warnings": "The optimiser's points go through the program's interface for dynamics, which can warn of a trajectory's energy whenever the search jumps to an unrelated structure. A real change of electronic state at a given structure shows against its single point, and is then listed as a doubt."}, "known_errors": ["This sort of step missed our check against measurements. Against 4 measured apparent activation energies, of silanes with silica's OH and of water with Al–CH₃, with zero-point terms added, r²SCAN+rVV10 was off by 0.27 eV on average (31% of their mean size), and too low in 2. On the same structures the error was 0.26 eV (30%) in HSE06-D3(BJ), 0.28 eV (33%) in rev-vdW-DF2, 0.48 eV (56%) in RPBE. Of 5 differences over 0.3 eV between those cases, r²SCAN+rVV10 had the right sign in 3, and was off by 0.45 eV (55%) on average. One reference was measured in supercritical CO₂, and one is our slope through two measured rates. No barrier of a metal precursor, or on a nitride, was checked. As a rough test of energies, one molecule's ligand exchanges in r²SCAN+rVV10 released this share of a whole cycle's measured heat, which includes the film's condensation: 72% for Al₂O₃.", "In 97 random steps of this kind, searched with one potential, a second search with twice the tries found a path more than 0.1 eV lower, or one with no barrier, in 16, where barriers averaged 0.9 eV. Three slower ones hadn't ended, and neither search can find a mechanism that wasn't among its routes.", "On our structures, mostly of non-metals, VASP's single points repeated 133 of r²SCAN+rVV10's barriers to 0.008 eV on average (1% of their mean size), and 159 reaction energies to 0.012 eV (1%). A finer k-mesh moved such values by under 0.01 eV on average (under 1%), and by 0.17 eV at most.", "Energies are electronic ones, extrapolated to no smearing, with no zero-point, thermal or entropy terms and no spin–orbit coupling. They hold for this slab and coverage, and the slab's size wasn't varied for this case."], "doubts": ["Some of these results are doubtful; see the notes after them."], "reacting_bonds": {"site_and_mechanism": "at the grafted Ti, with the molecule's hydrogen going straight to the NMe₂", "bonds_to_form": ["H155–N146", "Ti126–O154"], "bonds_to_break": ["O154–H155"], "bonds_free_to_break_or_stay": ["Ti126–N146"]}, "outcome": "One saddle was found on the path. The path's largest rise is from the path's end to the products apart.", "values": [{"quantity": "barrier", "definition": "The energy of the saddle less that of the adsorbed complex. The path itself starts 0.31 eV above the latter, and no barrier between those two was calculated.", "eV": null}, {"quantity": "saddle's energy from the gas", "definition": "The energy of the saddle less that of the reactants apart. It's negative where the saddle lies below the gas's level.", "eV": null}, {"quantity": "reverse barrier", "definition": "The energy of the saddle less that of the path's end.", "eV": null}, {"quantity": "largest rise", "definition": "Each method's own largest rise from one state to a later one, between the reactants and the products, among the states that it calculated. In r²SCAN+rVV10 it's from the path's end to the products apart. In HSE06-D3(BJ), rev-vdW-DF2 and RPBE it would be the barrier, and is left out.", "eV": {"r²SCAN+rVV10": 0.73, "HSE06-D3(BJ)": null, "rev-vdW-DF2": null, "RPBE": null}, "zero_point_term_to_add_eV": {"r²SCAN+rVV10": -0.09}}, {"quantity": "adsorption energy", "definition": "The energy of the adsorbed complex less that of the reactants apart. It's negative where the gas binds, before it reacts. Only places near the reacting sites were searched.", "eV": {"r²SCAN+rVV10": -0.7, "HSE06-D3(BJ)": -0.68, "rev-vdW-DF2": -0.63, "RPBE": -0.28}, "agreement": "The slab's 3 methods with dispersion agree on the sign, and span 0.07 eV, or 10% of r²SCAN+rVV10's value. RPBE, without dispersion, has the same sign as r²SCAN+rVV10.", "zero_point_term_to_add_eV": {"r²SCAN+rVV10": 0.1}}, {"quantity": "reaction energy", "definition": "The energy of the products apart less that of the reactants apart. It's negative where the step releases energy. The surface after was relaxed from this path's end, and may not be in its lowest form.", "eV": {"r²SCAN+rVV10": -0.52, "HSE06-D3(BJ)": -0.5, "rev-vdW-DF2": -0.48, "RPBE": -0.84}, "agreement": "The slab's 3 methods with dispersion agree on the sign, and span 0.04 eV, or 8% of r²SCAN+rVV10's value. RPBE, without dispersion, has the same sign as r²SCAN+rVV10.", "zero_point_term_to_add_eV": {"r²SCAN+rVV10": 0.07}}, {"quantity": "reaction energy to the lowest product found", "definition": "The same equation's energy, to the lowest product of a separate search over sites and conformers, which a learned potential proposed and DFT relaxed. No path to that product was calculated. This case's series take this value. Its route or site, before it relaxed: at the grafted Ti, with the molecule's proton passed on by an OH bonded to one Ti. In it O116 is bonded to H155 and Ti105; Ti126 is bonded to N128, O119, N137, O154 and O118; O154 is bonded to H156 and Ti126; H155 is bonded to O116. It's the lower of the two in r²SCAN+rVV10, but in RPBE the product of the plain reaction energy lies lower.", "eV": {"r²SCAN+rVV10": -0.69, "HSE06-D3(BJ)": -0.56, "rev-vdW-DF2": -0.57, "RPBE": -0.74}, "agreement": "The slab's 3 methods with dispersion agree on the sign, and span 0.13 eV, or 19% of r²SCAN+rVV10's value. RPBE, without dispersion, has the same sign as r²SCAN+rVV10."}, {"quantity": "reaction energy before anything leaves", "definition": "The energy of the path's end less that of the reactants apart.", "eV": {"r²SCAN+rVV10": -1.24, "HSE06-D3(BJ)": -1.1, "rev-vdW-DF2": -1.09, "RPBE": -0.65}, "agreement": "The slab's 3 methods with dispersion agree on the sign, and span 0.15 eV, or 12% of r²SCAN+rVV10's value. RPBE, without dispersion, has the same sign as r²SCAN+rVV10.", "zero_point_term_to_add_eV": {"r²SCAN+rVV10": 0.17}}, {"quantity": "desorption energy of what leaves", "definition": "The energy of the products apart less that of the path's end. It includes the surface's relaxation afterwards, and no barrier to it was searched for.", "eV": {"r²SCAN+rVV10": 0.73, "HSE06-D3(BJ)": 0.6, "rev-vdW-DF2": 0.6, "RPBE": -0.19}, "agreement": "The slab's 3 methods with dispersion agree on the sign, and span 0.13 eV, or 18% of r²SCAN+rVV10's value. RPBE, without dispersion, has the opposite sign to r²SCAN+rVV10.", "zero_point_term_to_add_eV": {"r²SCAN+rVV10": -0.09}}], "notes": ["The first path began above the adsorbed complex, and had its top at +0.07 eV from the reactants apart in r²SCAN+rVV10. So the potential also drove the step's bonds from that complex, and DFT tried the lowest of those paths. This record gives the second path. The first's last energy is -0.44 eV.", "No rate is given, since the barrier or the vibrations that were calculated don't support one."], "states": {"about": "All of these are r²SCAN+rVV10's, unless a key names another method. An atom's number is its place in the cell, and a bonded neighbour is any atom within about 1.3 times the sum of the covalent radii, which at a saddle can be a mere contact. Energies count from the surface before the step, with any arriving gas far away. An imaginary wavenumber is from DFT's curvature along a direction that the optimiser's model gave, so its size is a lower limit. Stiff vibrations are the harmonic ones above 1300 cm⁻¹, of the atoms around the reacting bonds alone. A slab's gap and edges are those of the whole thin slab at its k-points, surface states and underside included, so they aren't the material's own. Those points omit Γ, so they can overstate even the slab's gap, and serve only to compare states. Where a molecule has no bound empty level, its LUMO is a state of its box. The dipole is the whole cell's, and is positive where its positive end is on top.", "in_order": [{"state": "the surface before the step", "is": "a minimum", "lengths_Å": {"Ti126–N146": 1.88}, "bonded_neighbours_Å": {"Ti126": "N146 1.88, N128 1.88, N137 1.88, O119 1.95", "N146": "C147 1.44, C145 1.45, Ti126 1.88"}, "bader_charges_e": {"Ti126": 2.07, "N146": -1.21}, "gap_eV": {"r²SCAN+rVV10": 1.12, "HSE06-D3(BJ)": 2.07}, "band_edges_from_the_vacuum_eV": {"r²SCAN+rVV10": {"highest_filled": -5.37, "lowest_empty": -4.25}, "HSE06-D3(BJ)": {"highest_filled": -6.0, "lowest_empty": -3.93}}, "dipole_e_Å": 0.47}, {"state": "the arriving gas", "is": "a molecule of H₂O", "lengths_Å": {"O154–H155": 0.96}, "stiff_vibrations_per_cm": [1642, 3811, 3913], "bonded_neighbours_Å": {"O154": "H155 0.96, H156 0.96", "H155": "O154 0.96"}, "bader_charges_e": {"O154": -1.13, "H155": 0.57}, "homo_lumo_gap_eV": {"r²SCAN+rVV10": 7.22, "HSE06-D3(BJ)": 7.97}}, {"state": "the adsorbed complex", "is": "a minimum off the path, the lowest that was found with the gas whole, which may lie at another site", "energy_eV": -0.7, "lengths_Å": {"O154–H155": 0.98, "O154–H125": 1.63, "H155–O118": 1.74}, "bonded_neighbours_Å": {"O118": "H124 1.00, Ti104 1.79", "H125": "O122 1.00", "O154": "H156 0.96, H155 0.98", "H155": "O154 0.98"}, "bader_charges_e": {"O118": -1.2, "H125": 0.65, "O154": -1.2, "H155": 0.63, "sum over the atoms from the gas": 0.02}, "gap_eV": {"r²SCAN+rVV10": 1.08, "HSE06-D3(BJ)": 2.01}, "dipole_e_Å": 0.51}, {"state": "the path's start", "is": "a minimum", "energy_eV": -0.4, "lengths_Å": {"H155–N146": 3.16, "Ti126–O154": 2.3, "O154–H155": 0.96, "Ti126–N146": 1.91}}, {"state": "the saddle", "is": "a saddle", "energy_eV": -0.09, "lengths_Å": {"H155–N146": 1.36, "Ti126–O154": 2.14, "O154–H155": 1.15, "Ti126–N146": 2.1}, "angles_deg": {"O154–H155–N146": 141, "Ti126–N146–H155": 74, "H155–O154–Ti126": 76, "N146–Ti126–O154": 68}, "imaginary_wavenumber_per_cm": 770, "bonded_neighbours_Å": {"Ti126": "N128 1.87, N137 1.91, N146 2.10, O119 1.94, O154 2.14", "N146": "H155 1.36, C147 1.45, C145 1.46, Ti126 2.10", "O154": "H156 0.97, H155 1.15, Ti126 2.14", "H155": "O154 1.15, N146 1.36"}, "bader_charges_e": {"Ti126": 2.14, "N146": -1.21, "O154": -1.28, "H155": 0.57}, "gap_eV": {"r²SCAN+rVV10": 0.65, "HSE06-D3(BJ)": 1.56}, "dipole_e_Å": 0.42}, {"state": "the path's end", "is": "a minimum", "energy_eV": -1.24, "lengths_Å": {"H155–N146": 1.02, "Ti126–O154": 1.83, "O154–H155": 2.65, "Ti126–N146": 2.33}, "bonded_neighbours_Å": {"Ti126": "O154 1.83, O119 2.00, N128 1.90, N137 1.91, N146 2.33", "N146": "H155 1.02, C147 1.46, C145 1.47, Ti126 2.33", "O154": "H156 0.97, Ti126 1.83", "H155": "N146 1.02"}, "bader_charges_e": {"Ti126": 2.17, "N146": -1.06, "O154": -1.22, "H155": 0.36}, "gap_eV": {"r²SCAN+rVV10": 1.0, "HSE06-D3(BJ)": 1.93}, "dipole_e_Å": 0.86}, {"state": "the surface after the step", "is": "a minimum", "lengths_Å": {"Ti126–O154": 1.79}, "stiff_vibrations_per_cm": [3554], "bonded_neighbours_Å": {"Ti126": "O154 1.79, O119 1.92, N128 1.88, N137 1.90", "O154": "H156 0.97, Ti126 1.79"}, "bader_charges_e": {"Ti126": 2.15, "O154": -1.2}, "gap_eV": {"r²SCAN+rVV10": 0.84, "HSE06-D3(BJ)": 1.77}, "band_edges_from_the_vacuum_eV": {"r²SCAN+rVV10": {"highest_filled": -5.41, "lowest_empty": -4.57}, "HSE06-D3(BJ)": {"highest_filled": -6.02, "lowest_empty": -4.25}}, "dipole_e_Å": 0.24}, {"state": "the leaving gas", "is": "a molecule of C₂H₇N", "lengths_Å": {"H155–N146": 1.01}, "bonded_neighbours_Å": {"N146": "H155 1.01, C147 1.45, C145 1.45", "H155": "N146 1.01"}, "bader_charges_e": {"N146": -1.03, "H155": 0.34}, "homo_lumo_gap_eV": {"r²SCAN+rVV10": 5.15, "HSE06-D3(BJ)": 5.61}}]}, "structures": {"about": "Positions in Å of the reacting groups and the atoms that hold them, with the vacuum along +z. The slab is periodic in its plane, so two bonded atoms may be printed a cell apart. The minima and saddles are r²SCAN+rVV10's.", "the path's start": "O119 7.52 5.14 17.13; Ti126 7.55 5.48 19.08; N128 7.51 4.19 20.48; N137 5.77 6.11 19.41; C145 9.53 7.61 18.84; N146 8.41 7.10 19.61; C147 8.05 8.00 20.68; H148 9.71 7.00 17.95; H149 9.33 8.63 18.48; H150 10.46 7.64 19.42; H151 7.16 7.64 21.19; H152 8.86 8.08 21.42; H153 7.85 9.01 20.30; O154 9.60 4.49 18.72; H155 9.97 4.35 19.60; H156 10.31 4.86 18.15", "the saddle": "O119 7.48 5.13 17.11; Ti126 7.55 5.26 19.04; N128 7.30 3.60 19.88; N137 5.84 6.02 19.42; C145 8.87 7.96 19.44; N146 8.60 6.71 20.13; C147 8.16 6.92 21.50; H148 9.21 7.76 18.42; H149 7.99 8.61 19.39; H150 9.67 8.53 19.95; H151 7.96 5.97 21.99; H152 8.93 7.44 22.08; H153 7.24 7.52 21.54; O154 9.67 4.96 18.96; H155 9.54 5.83 19.69; H156 10.34 5.11 18.27", "the path's end": "O119 7.58 5.10 17.07; Ti126 7.77 5.54 19.01; N128 7.20 3.81 19.56; N137 6.55 7.00 19.16; C145 9.01 7.11 21.54; N146 8.31 5.85 21.25; C147 7.17 5.67 22.15; H148 9.85 7.21 20.86; H149 8.33 7.94 21.39; H150 9.37 7.14 22.58; H151 6.70 4.71 21.95; H152 7.46 5.72 23.21; H153 6.44 6.46 21.96; O154 9.57 5.85 18.92; H155 8.96 5.09 21.39; H156 10.17 5.64 18.19"}, "notes_on_the_results": {"doubts": ["The prepared surface is metastable. In r²SCAN+rVV10 the step before also gave a product 0.73 eV lower, in which a further proton or ligand had moved.", "Another proposed path, which might be lower, came to nothing in DFT. The path has a hump, at which no saddle was found.", "One of the potential's lowest adsorbed complexes reacted as DFT relaxed it, by this step or another, so there may be a way with no barrier, or a deeper well before the saddle."]}, "run_times": ["search for the lowest product with the learned potential PET-MAD and D3(BJ), 2 runs (156 to 163 atoms): 810 to 1,182 s each on 16 vCPUs (AMD EPYC).", "first guesses at the step's saddles with the learned potential PET-MAD and D3(BJ), 3 runs (156 to 163 atoms): 607 to 971 s each on 16 vCPUs (AMD EPYC).", "relaxations with a learned potential, and not DFT, 4 runs (146 to 156 atoms): 33 to 60 s each on one shared H100.", "checks of the proposed structures with the learned potential PET-MAD and D3(BJ), 4 runs (156 to 163 atoms): 94 to 675 s each on 8 vCPUs (AMD EPYC, Intel Xeon).", "r²SCAN+rVV10 relaxation in our DFT code, with the learned potential PET-MAD choosing the steps, 25 runs (126 to 156 atoms): 74 to 1,026 s each on 16 vCPUs (AMD EPYC, Intel Xeon).", "r²SCAN+rVV10 single point in our DFT code, with a search for lower electronic states, 31 runs (126 to 156 atoms): 214 to 1,930 s each on 16 vCPUs (AMD EPYC, AMD EPYC 9755, Intel Xeon, Intel Xeon 6975P-C, Intel Xeon Platinum 8488C).", "r²SCAN+rVV10 relaxation of a molecule in our DFT code, with the learned potential PET-MAD choosing the steps (37 atoms): 52 s on 16 vCPUs (AMD EPYC).", "r²SCAN+rVV10 single point of a molecule in our DFT code, with a search for lower electronic states (37 atoms): 44 s on 16 vCPUs (AMD EPYC).", "relaxations with the learned potential PET-MAD and D3(BJ), 2 runs (146 to 153 atoms): 177 to 304 s each on 16 vCPUs (AMD EPYC, Intel Xeon).", "search for the step's paths with the learned potential PET-MAD and D3(BJ), 2 runs (156 atoms): 11,033 to 17,329 s each on 16 vCPUs (AMD EPYC).", "searches for saddles and their ends with a learned potential, and not DFT, 6 runs (156 atoms): 42 to 537 s each on one shared H100.", "turning groups about their bonds, with no energies, 2 runs: 2 to 4 s each on 4 vCPUs (AMD EPYC).", "r²SCAN+rVV10 relaxation of a molecule in our DFT code, with the learned potential PET-MAD choosing the steps, 6 runs (3 to 10 atoms): 12 to 33 s each on 8 vCPUs (AMD EPYC, Intel Xeon).", "r²SCAN+rVV10 single point of a molecule in our DFT code, with a search for lower electronic states, 6 runs (3 to 10 atoms): 15 to 39 s each on 8 vCPUs (AMD EPYC, Intel Xeon).", "r²SCAN+rVV10 search for saddles and their ends in our DFT code, with the learned potential PET-MAD choosing the steps, 3 runs (156 atoms): 3,121 to 34,029 s each on 16 vCPUs (AMD EPYC, AMD EPYC 9755).", "rev-vdW-DF2 single point in our DFT code, with a search for lower electronic states, 4 runs (146 to 156 atoms): 304 to 431 s each on 16 vCPUs (AMD EPYC).", "RPBE single point in our DFT code, with a search for lower electronic states, 4 runs (146 to 156 atoms): 179 to 469 s each on 16 vCPUs (AMD EPYC).", "HSE06-D3(BJ) single point in our DFT code, with a search for lower electronic states, 4 runs (146 to 156 atoms): 35 to 39 s each on one H200.", "rev-vdW-DF2 single point of a molecule in our DFT code, with a search for lower electronic states, 4 runs (3 to 10 atoms): 11 to 33 s each on 8 vCPUs (AMD EPYC, Intel Xeon).", "RPBE single point of a molecule in our DFT code, with a search for lower electronic states, 4 runs (3 to 10 atoms): 6 to 17 s each on 8 vCPUs (AMD EPYC, Intel Xeon).", "HSE06-D3(BJ) single point of a molecule in our DFT code, with a search for lower electronic states, 4 runs (3 to 10 atoms): 12 to 33 s each on 8 vCPUs (AMD EPYC, Intel Xeon).", "r²SCAN+rVV10 force constants by finite differences in our DFT code, 12 runs (146 to 156 atoms): 1,013 to 5,086 s each on 16 vCPUs (AMD EPYC, AMD EPYC 9755).", "r²SCAN+rVV10 force constants by finite differences in our DFT code, 4 runs (3 to 10 atoms): 35 to 427 s each on 8 vCPUs (AMD EPYC, AMD EPYC 9755, Intel Xeon).", "rev-vdW-DF2 single points on 4 structures in our DFT code, with a search for lower electronic states, 2 runs (156 atoms): 1,380 to 2,681 s each on 16 vCPUs (AMD EPYC).", "RPBE single points on 4 structures in our DFT code, with a search for lower electronic states, 2 runs (156 atoms): 1,113 to 1,187 s each on 16 vCPUs (AMD EPYC).", "a run of our DFT code that needed more memory (146 atoms): 430 s on 16 vCPUs (Intel Xeon).", "HSE06-D3(BJ) single points on 4 structures in our DFT code, with a search for lower electronic states (156 atoms): 6,383 s on 32 vCPUs (Intel Xeon).", "search for paths from the adsorbed complex with the learned potential PET-MAD and D3(BJ) (156 atoms): 3,182 s on 8 vCPUs (AMD EPYC).", "r²SCAN+rVV10 search for a saddle in our DFT code, with the learned potential PET-MAD choosing the steps, 2 runs (156 atoms): 448 to 472 s each on 16 vCPUs (AMD EPYC).", "HSE06-D3(BJ) single points on 4 structures in our DFT code, with a search for lower electronic states (156 atoms): 171 s on one H100."]}